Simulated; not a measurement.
{"formula": "YAu2Sb", "space_group": "R3m", "property": "relaxed structure and formation energy", "method": {"name": "r²SCAN", "program": "dft", "known_error": "On compounds other than oxides and halides in our tests, it missed measured formation enthalpies by 0.06 eV per atom and volumes by 1.6% on average. Its competing phases and elements may have used any of our builds. Put on one zero, their energies agreed within 0.13 meV per atom in nine of ten, but about one magnetic run in fifty ended in another state."}, "notes": ["A learned potential took the relaxation's first steps, and DFT finished it. No distortion of lower symmetry was looked for, except any that an order of spins or orbitals brings, so the crystal may be unstable against one.", "The values with spin–orbit coupling rest on a further run, with no atom moved. All the others leave it out.", "The hull is built from a list of measured and predicted phases of these elements, in the same method. Most of those were relaxed by a learned potential and then loosely by DFT, which in a few left the potential's cell as it was.", "In our tests the cohesive energies of 22 transition metals missed by 0.4 eV per atom on average, and a compound carries its elements' errors in proportion.", "The states at the Fermi level are averaged over about 0.1 eV.", "A label such as Au1 counts that element's sites, in the structure's order.", "The formation energy is relative to hcp Y (ferromagnetic in r²SCAN, unlike the real metal; the moments lower that metal by about 40 meV per Y atom), fcc Au and rhombohedral Sb."], "structure": {"cell": {"a": 4.647, "c": 15.519}, "sites": [["Y", "3a", 0, 0, 0], ["Au", "3a", 0, 0, 0.2287], ["Au", "3a", 0, 0, 0.4093], ["Sb", "3a", 0, 0, 0.8023]], "relaxed_in": "r²SCAN", "before_relaxation": {"source": "a calculated one from the Alexandria database", "space_group": "R3m", "cell": {"a": 4.736, "c": 15.209}, "sites": [["Y", "3a", 0, 0, 0], ["Au", "3a", 0, 0, 0.2232], ["Au", "3a", 0, 0, 0.4091], ["Sb", "3a", 0, 0, 0.7991]]}}, "values": {"formation_energy_eV_per_atom": -0.685, "energy_above_hull_meV_per_atom": 98, "cohesive_energy_eV_per_atom": 4.06, "band_gap_eV": 0.0, "states_at_fermi_level_per_eV_per_atom": 0.2, "unenhanced_sommerfeld_coefficient_mJ_per_K2_per_mol_of_atoms": 0.46, "density_g_per_cm3": 10.38, "volume_Å3_per_atom": 24.19, "magnetic_order": "none", "formation_energy_with_spin_orbit_eV_per_atom": -0.686, "band_gap_with_spin_orbit_eV": 0.0, "states_at_fermi_level_with_spin_orbit_per_eV_per_atom": 0.18, "dimensions_of_bonding": 3, "is_polar": true, "nearest_neighbours_Å": {"Au–Au": 2.8, "Au–Sb": 2.84, "Y–Au": 2.93}, "neighbours": {"Y": "7 Au (3 at 2.93, 3 at 3.14 and 1 at 3.55 Å) and 4 Sb (1 at 3.07 and 3 at 3.41 Å)", "Au1": "4 Au (1 at 2.80 and 3 at 3.58 Å), 3 Sb at 3.05 Å and 4 Y (3 at 3.14 and 1 at 3.55 Å)", "Au2": "4 Au (1 at 2.80 and 3 at 3.58 Å), 3 Sb at 2.84 Å and 3 Y at 2.93 Å", "Sb": "6 Au (3 at 2.84 and 3 at 3.05 Å) and 4 Y (1 at 3.07 and 3 at 3.41 Å)"}, "lowest_mixture_of_other_formulas": [{"formula": "Y3Au9Sb", "space_group": "P6_3/m", "share_of_atoms": 0.506, "formation_energy_eV_per_atom": -0.724, "structure_is_from": "OQMD"}, {"formula": "Y3Au3Sb4", "space_group": "I-43d", "share_of_atoms": 0.444, "formation_energy_eV_per_atom": -0.932, "structure_is_from": "the Materials Project"}, {"formula": "AuSb2", "space_group": "Pa-3", "share_of_atoms": 0.05, "formation_energy_eV_per_atom": -0.059, "structure_is_from": "the Materials Project"}], "energy_above_that_mixture_meV_per_atom": 98}, "notes_on_the_results": {"notes": ["Another structure of this formula, one built by analogy with a form of PmAu₂Sb, in space group Fm-3m, lies 55 meV per atom above the crystal.", "No lower state came from starting with parallel spins.", "It has no gap, as the valence and conduction bands overlap, by at least 0.45 eV.", "With spin–orbit coupling it has no gap, as the valence and conduction bands overlap by at least 0.58 eV. Without it there is none, as they overlap by at least 0.45 eV. The two overlaps come from different k-points, so a change in them needn't all be the coupling's."]}, "run_times": {"relaxation_and_ground_state": ["The learned potential PET-MAD, first guess at the structure, which DFT may not use (4 atoms): 11 s on 4 vCPUs (Intel Xeon).", "r²SCAN single point, 4 runs (4 atoms): from 5 s (432 k-points, light settings) to 13 s (108 k-points, spin-polarised) on 4 vCPUs (Intel Xeon), summing to 38 s.", "r²SCAN relaxation, 2 runs (4 atoms, 5 steps): 11 s (200 k-points) and 15 s (448 k-points) on 4 vCPUs (Intel Xeon).", "r²SCAN relaxation (4 atoms, 2,560 k-points, 5 steps): 10 s on 16 vCPUs (AMD EPYC).", "r²SCAN single point with band energies, 3 runs (4 atoms, 675 k-points): from 11 s (bands at 41 k-points) to 22 s (bands at 278 k-points) on 4 vCPUs (Intel Xeon), summing to 45 s.", "r²SCAN single point with band energies (4 atoms, 675 k-points, bands at 807 k-points): 27 s on 16 vCPUs (Intel Xeon).", "r²SCAN single point with density of states (4 atoms, 1,600 k-points): 20 s on 4 vCPUs (Intel Xeon).", "r²SCAN+SOC single point with density of states (4 atoms, 1,600 k-points): 40 s on 16 vCPUs (Intel Xeon).", "r²SCAN+SOC single point with band energies (4 atoms, 1,600 k-points, bands at 11 k-points): 11 s on 16 vCPUs (AMD EPYC).", "Together these used 33 vCPU-minutes."]}}